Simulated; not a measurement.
{"formula": "NaZnMoF6", "space_group": "P-31c", "property": "magnetic ordering temperature, exchange couplings and magnons", "method": {"name": "r²SCAN+U (U = 2.7 eV on Mo) fit to collinear orders' energies, with a classical Monte Carlo", "program": "The DFT code and UppASD 6.0.2", "known_error": "On oxides and fluorides with a U it was mostly too low, and came within a quarter of the measured ordering temperature for 7 of 9 in our first test but only 1 of 11 in a second, where it gave 0.1 to 2 times the measured one, and it was far too high for a ferromagnetic iodide."}, "notes": ["These values belong to the calculated collinear order, which may well not be the real one, and another order would have others.", "The couplings are from the energies of collinear orders, with the relaxed crystal held. 11 runs were made, in cells of up to 36 atoms. The k-meshes have 24 to 48 points.", "The model leaves out anisotropy, which can hold a collinear order against a small gain.", "The Curie–Weiss temperature is much rougher than an ordering temperature, and can have the wrong sign where couplings compete.", "A coupling's neighbours are the number of such pairs that an atom of its first site has, on average.", "With the same couplings, quantum spins S would have mean-field and Curie–Weiss temperatures (S + 1)/S times as large as these classical ones.", "With a U the couplings and magnons may still be too strong. Classical spins order too low, which can hide that in the temperature.", "The remaining notes are on the crystal's structure and ground state.", "The gap in r²SCAN+U may be too narrow, but a U on Mo or W can also open a gap in a crystal that is really a metal.", "r²SCAN+U can choose the wrong magnetic order, or give one to a crystal that really has none."], "caution": "Some of these results are doubtful; see the notes after them.", "structure": {"cell": {"a": 5.445, "c": 9.375}, "sites": [["Na", "2b", 0, 0, 0], ["Zn", "2c", "1/3", "2/3", 0.25], ["Mo", "2d", "2/3", "1/3", 0.25], ["F", "12i", 0.0045, 0.355, 0.1376]], "relaxed_in": "r²SCAN+U (U = 2.7 eV on Mo)", "starting_structure": "a calculated one from the Alexandria database"}, "values": {"neel_temperature_K": null, "mean_field_temperature_K": null, "curie_weiss_temperature_K": -1.8, "model_keeps_the_order": false, "magnon_bandwidth_meV": null, "mean_spins_with_what_they_induce_μB": {"Mo": 3.0}, "chief_couplings": [{"pair": "Mo–Mo", "distance_Å": 5.44, "neighbours": 6, "spins": "67% opposed", "J_meV": -0.06}, {"pair": "Mo–Mo", "distance_Å": 5.64, "neighbours": 6, "spins": "67% opposed", "J_meV": -0.01}, {"pair": "Mo–Mo", "distance_Å": 7.84, "neighbours": 6, "spins": "parallel", "J_meV": 0.0}, {"pair": "Mo–Mo", "distance_Å": 9.38, "neighbours": 2, "spins": "parallel", "J_meV": 0.0}]}, "ground_state": {"method": "r²SCAN+U", "program": "dft", "energy_above_hull_meV_per_atom": 15, "magnetic_order": "antiferromagnetic", "kind_of_order_is_decided_in_this_method": false}, "notes_on_the_results": {"notes": ["They are fitted to E = −Σ J e·e over pairs of unit vectors, so a positive J favours parallel spins. There are 4 couplings, out to 9.4 Å, which take in those of longer bonds. The fit misses the energies by 0.00 meV per spin, where those energies span 0.31 meV per spin.", "All of one atom's couplings add up to: Mo +0.16 meV. In such a sum each counts as positive where it favours this order. In the model, parallel spins lie 0.31 meV per spin above this order, with the structure held.", "Cooled in UppASD, the model ends in a spiral or canted state, 0.02 meV per spin below this order. That gain is 17.6% of the cooled state's energy. In that state the Mo–Mo pairs at 5.44 Å that are parallel in this order have a mean cosine of −0.22, and the Mo–Mo pairs at 5.44 Å that are opposed in this order have a mean cosine of −0.62.", "In a classical Monte Carlo (UppASD) the cooled state orders at 0.26 K, against 0.76 K in mean field. Since that state isn't the collinear order that was calculated, neither of its temperatures is given as a value.", "The remaining notes are on the crystal's structure and ground state.", "The magnetic order is undecided, since the lowest states are too close to rank with confidence."]}, "run_times": {"this_property": ["r²SCAN+U single point, 9 runs (36 atoms, spin-polarised): from 10 s (48 k-points) to 33 s (24 k-points) on 16 vCPUs, summing to 2.8 min.", "r²SCAN+U single point, 2 runs (18 atoms, 48 k-points, spin-polarised): 14 to 22 s each on 4 vCPUs (Intel Xeon).", "UppASD, classical Heisenberg Monte Carlo temperature scan with the model's ground state (4 spins and 40 couplings per cell, supercells of some thousands of spins): 28 s on 16 vCPUs (AMD EPYC).", "Together these used 54 vCPU-minutes."]}}